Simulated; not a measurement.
{"formula": "CeIrAlH2", "space_group": "P6_3/mmc", "property": "electric field gradients and quadrupole couplings", "method": {"name": "r²SCAN", "program": "dft", "known_error": "These runs use the DFT code's usual PAW data, as the ground state did."}, "notes": ["The gradients are for atoms at rest. Vzz is the tensor's principal value of largest size. A coupling is the size of eQVzz/h, for the isotope's tabulated quadrupole moment Q (Stone, IAEA, INDC(NDS)-0833, 2021).", "Spin–orbit coupling is left out, which can move the gradients at and beside Ce and Ir. In our tests it moved some heavy elements' by next to nothing, and Bi's in Bi₂Se₃ by over half.", "The gradients are those of the magnetic state, whose order, uneven filling of the orbitals or slight distortion can give a site a gradient or an asymmetry that the structure's symmetry forbids. Where it makes a site's atoms differ, the largest is given. An NQR line leaves out the hyperfine field of that order, which would split it.", "Our tests had no ²H.", "The remaining notes are on the crystal's structure and ground state.", "r²SCAN leaves the 4f electron of trivalent Ce at the Fermi level, which can make an insulator a metal. A partly filled 4f shell has several states in r²SCAN, and a calculation can end in one that is up to 0.1 eV per atom above the lowest.", "r²SCAN can give a metal moments that are too large, or that the real one lacks, and can choose the wrong order."], "caution": "Some of these results are doubtful; see the notes after them.", "structure": {"cell": {"a": 4.392, "c": 8.348}, "sites": [["Ce", "2a", 0, 0, 0], ["Ir", "2c", "1/3", "2/3", 0.25], ["Al", "2d", "1/3", "2/3", 0.75], ["H", "4f", "1/3", "2/3", 0.0484]], "relaxed_in": "r²SCAN", "starting_structure": "a calculated one from the Open Quantum Materials Database"}, "values": {"sites": {"Ce": {"Vzz_1e21_V_per_m2": null}, "Ir": {"Vzz_1e21_V_per_m2": -5.79, "asymmetry": 0.2, "Vzz_axis": "along c (towards a neighbouring H)", "isotope": "191Ir", "quadrupole_coupling_size_MHz": 114, "highest_NQR_line_MHz": 57.5}, "Al": {"Vzz_1e21_V_per_m2": 7.36, "asymmetry": 0.01, "isotope": "27Al", "quadrupole_coupling_size_MHz": 26.1, "highest_NQR_line_MHz": 7.83}, "H": {"Vzz_1e21_V_per_m2": 1.03, "asymmetry": 0.0, "isotope": "2H", "quadrupole_coupling_size_MHz": 0.071, "highest_NQR_line_MHz": 0.054}}}, "ground_state": {"method": "r²SCAN", "program": "dft", "energy_above_hull_meV_per_atom": 76, "magnetic_order": "antiferromagnetic", "kind_of_order_is_decided_in_this_method": false}, "notes_on_the_results": {"notes": ["In 10²¹ V/m², Vzz comes out as −9.99 (asymmetry 0.06) at Ce. That isn't given as a value, since the f shell may be partly filled, and this calculation can't be relied on for which of its orbitals are filled.", "By Löwdin's projections in the DFT code, Ir's d orbitals hold 8.07 electrons, and dxy + dx²−y² − (dxz + dyz)/2 − dz² is +0.32, with z along the axis of Vzz. These counts move charge from anions to cations, so they compare only between sites with like neighbours, and to about 0.03 electron. A positive imbalance makes Vzz more positive, but uneven p orbitals, which aren't counted, often outweigh it.", "The gradient at Ir is less sure than the known error says.", "At Al and H, a coarser mesh of k-points may change the gradient by up to a quarter, or by 0.04 × 10²¹ V/m² where it is small.", "The remaining notes are on the crystal's structure and ground state.", "The magnetic order is undecided, since the states that were compared may fill their orbitals differently."]}, "run_times": {"this_property": ["r²SCAN single point with electric field gradients (20 atoms, 672 k-points, spin-polarised): 2.1 min on 16 vCPUs (Intel Xeon).", "r²SCAN single point with electric field gradients on a coarser k-mesh as a check (20 atoms, 320 k-points, spin-polarised): 4.2 min on 4 vCPUs (Intel Xeon).", "r²SCAN single point (20 atoms, 320 k-points, spin-polarised): 51 s on 16 vCPUs (AMD EPYC).", "Together these used 64 vCPU-minutes."]}}